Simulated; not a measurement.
{"formula": "Pr2Te4O11", "space_group": "C2/c", "property": "relaxed structure and ground state", "method": {"name": "rVV10", "program": "VASP 6.6.1", "in_general": "The crystal is relaxed with density functional theory in VASP, a plane-wave PAW code, using rVV10, a nonlocal van der Waals functional, with spin. DFT starts from a learned potential's guess (PET-MAD or PET-OMat) where that lies near the starting structure, and from the starting structure too where the guess goes far. A few collinear magnetic orders are tried wherever a moment survives, and the relaxation keeps the starting symmetry unless such an order lowers it. All this is at 0 K, for perfectly ordered crystals, without zero-point energy, spin–orbit coupling or a Hubbard U. VASP gives the energies, forces and stresses, and our own optimiser moves the atoms and the cell, with the stress corrected for the finite cutoff.", "caveats": ["Holding 4f in the core can leave false steps in formation energy against La and Lu, which keep it in the valence. We haven't measured them in rVV10. A frozen 4f shell overstates the lanthanides' contraction. In our r²SCAN tests against measured cells, insulators' volumes were typically 2% too large with Pr or Nd and 1 to 2% too small with Dy to Tm, against 0.5% too large with Y, La or Lu.", "Pr's filled 4f level can really lie above the anions' bands, and narrow the gap greatly. Pr₂O₃'s measured optical gap is 3.9 eV (quoted by Boust et al., arXiv:2110.00400), while in our test HSE06 gave 5.3 with that shell frozen.", "Our PAW files hold the 4f electrons of Pr in the core, as those of a trivalent ion, so its 4f moments and levels are left out unless a method treats that shell by name."]}, "notes": ["Pr is calculated as trivalent, with its 4f electrons held in the core, so their moment and levels are left out."], "values": {"volume_Å3_per_atom": 15.93, "density_g_per_cm3": 5.94, "formation_energy_eV_per_atom": -1.963, "band_gap_eV": 3.1, "least_direct_gap_eV": 3.29, "magnetic_order_without_4f_moments": "none"}, "structure": {"cell": {"a": 12.881, "b": 5.314, "c": 16.511, "beta": 106.51}, "sites": [["Pr", "8f", 0.1187, 0.2431, 0.0372], ["Te", "8f", 0.1215, 0.2324, 0.7041], ["Te", "8f", 0.1282, 0.223, 0.3705], ["O", "4e", 0, 0.6322, 0.25], ["O", "8f", 0.0269, 0.0959, 0.6011], ["O", "8f", 0.0706, 0.3791, 0.4526], ["O", "8f", 0.1514, 0.4417, 0.1741], ["O", "8f", 0.2076, 0.0363, 0.9426], ["O", "8f", 0.2475, 0.4394, 0.3685]], "relaxed_in": "rVV10", "starting_structure": "a measured one from the Crystallography Open Database", "before_relaxation": {"space_group": "C2/c", "cell": {"a": 12.688, "b": 5.236, "c": 16.292, "beta": 106.05}, "sites": [["Pr", "8f", 0.1189, 0.2442, 0.0376], ["Te", "8f", 0.1198, 0.2296, 0.703], ["Te", "8f", 0.1295, 0.2224, 0.3714], ["O", "4e", 0, 0.6458, 0.25], ["O", "8f", 0.0266, 0.0948, 0.6014], ["O", "8f", 0.0724, 0.3795, 0.4528], ["O", "8f", 0.1476, 0.4453, 0.1727], ["O", "8f", 0.2068, 0.0394, 0.9422], ["O", "8f", 0.2495, 0.4336, 0.3703]]}}, "measured": ["Measured at an unlisted temperature: a = 12.688 Å, b = 5.236 Å, c = 16.292 Å and β = 106.05° (Ijjaali et al., Journal of Alloys and Compounds 354, 115, 2003; COD 1531569). The relaxed volume is 4.2% larger. In the measured cell, the relaxed fractional coordinates put every atom within 0.08 Å of its measured place."], "notes_on_the_results": {"notes": ["Relaxed Pr₂Te₄O₁₁: space group C2/c, 34 atoms in the primitive cell, 15.93 Å³ per atom, 5.94 g/cm³", "Neighbours: Pr has 8 O at 2.42 to 2.63 Å. Te1 has 3 O (1 at 1.87, 1 at 1.93 and 1 at 2.05 Å) [TeO₃ trigonal pyramid]. Te2 has 3 O (1 at 1.91, 1 at 1.92 and 1 at 1.93 Å) [TeO₃ trigonal pyramid]. O1 has 2 Te at 2.05 Å (139° apart). O2, O3 and O5 have 1 Te at 1.91 to 1.93 Å and 2 Pr at 2.42 to 2.63 Å. O4 and O6 have 1 Te at 1.87 to 1.93 Å and 1 Pr at 2.42 to 2.54 Å. The shortest Pr–Pr distance is 3.92 Å.", "Formation energy: −1.963 eV per atom, from double hcp Pr (space group P6_3/mmc), trigonal Te (space group P3_121) and O₂ molecules.", "Holding 4f in the core can leave false steps in formation energy against La and Lu, which keep it in the valence. We haven't measured them in rVV10. A frozen 4f shell overstates the lanthanides' contraction. In our r²SCAN tests against measured cells, insulators' volumes were typically 2% too large with Pr or Nd and 1 to 2% too small with Dy to Tm, against 0.5% too large with Y, La or Lu. Pr's filled 4f level can really lie above the anions' bands, and narrow the gap greatly. Pr₂O₃'s measured optical gap is 3.9 eV (quoted by Boust et al., arXiv:2110.00400), while in our test HSE06 gave 5.3 with that shell frozen.", "Magnetism: no moments survive from a start with parallel spins. Pr's 4f moment is left out, since its 4f electrons are held in the core.", "Band gap (rVV10): 3.10 eV, indirect, from Γ to a point near k = (0, 0.56, 0). The least direct gap is 3.29 eV, at a point near k = (0, 0.26, 0). Here k is in the reciprocal axes of the conventional cell."]}, "run_times": {"this_calculation": ["The learned potential PET-OMat, first guess at the structure, which DFT may not use (34 atoms): 18 s on 4 vCPUs (AMD EPYC).", "VASP, rVV10 single point, 2 runs (34 atoms): 2.6 min (12 k-points, spin-polarised, light settings) and 4.0 min (48 k-points) on 32 vCPUs (AMD EPYC).", "The learned potential PET-OMat, finite-difference Hessian to precondition DFT's relaxation (34 atoms): 20 s on 4 vCPUs (AMD EPYC).", "VASP, rVV10 relaxation (34 atoms, 12 k-points, 5 steps): 7.2 min on 32 vCPUs (AMD EPYC).", "VASP, rVV10 single point with band energies (34 atoms, 25 k-points, bands at 108 k-points): 13 min on 32 vCPUs (AMD EPYC).", "Together these used 14 vCPU-hours."]}}